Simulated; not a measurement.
{"step": "SiFCH3* → CH3* + SiF*", "face": "tetragonal MoSi₂(112)", "about": "Part of a network of reactions for the thermal atomic layer deposition of MoSi2 on itself. The slab was cut from the crystal at rev-vdW-DF2's lattice (a = 3.215, c = 7.867 Å), and is 8.3 Å thick, with its lowest 57% of atoms held and Si outermost. In rev-vdW-DF2 it had the lowest surface energy of 19 endings of 9 low-index faces that aren't polar, each in its smallest cell, at chemical potentials midway between those of the film's equilibria with its two neighbouring solids. In rev-vdW-DF2's tests of this slab with Cl, CO and an adatom, a finer k-mesh than the energies' moved an energy of adsorption by up to 0.02 eV (1.8%), a wider cell (where the site was the same) by 0.03 eV (2.3%), and more held layers by 0.09 eV (7.4%), where the percentages are of those energies' mean size. Its outer atoms shift off their symmetric places, in patterns that lie within 0.02 eV a cell of one another. The film is taken to be this form of the crystal, though it may grow in another, or be amorphous.", "method": "Plane-wave PAW DFT in our DFT code. rev-vdW-DF2 made the structures and vibrations, from starts that learned potentials proposed, and r²SCAN+rVV10, optB88-vdW and RPBE are single points on those structures. optB88-vdW is close kin to rev-vdW-DF2, so their agreement shows little, and RPBE has no dispersion, so it binds large fragments too weakly. A star marks what is adsorbed. Each fragment is alone in its cell on a clean face, where a film that grows is crowded and rough. Energies are electronic, with no zero-point energy unless they say so. The slab is Mo24Si60, with its lowest 48 atoms held, in a cell of 1.24 nm² by 25 Å, with a dipole correction. Its k-mesh is 2×2 shifted for structures and 3×3 for energies, which are extrapolated from a Gaussian smearing of 0.2 eV. Each energy had a search for lower electronic states. rev-vdW-DF2's also tested for a magnet, and the other methods have spin only where it found one. Wavenumbers are with the slab held still, so by the reduced mass the stretch of a bond to one of its atoms is too low, by up to about half where that atom is much the lighter. Reactants and products are each at their lowest found, and apart, from runs that aren't among those timed here. Atoms count as bonded within 1.22 times the sum of their covalent radii plus 0.1 Å, and hollows of different stacking aren't told apart.", "search": "The learned potential PET-MAD began 18 scans and 40 guesses with the bonds half made, and refined the lowest, which it also tried at 24 other places. Another learned potential climbed from 32 copies of the lowest tops. DFT tried 2 of the lowest paths, and a lower one may exist. Moves between sites and conformers are taken to be faster than the step. One calculator jumped between all these structures, which is the likely cause of any warning on its trajectory's energy.", "known_errors": ["Against 15 barriers of small molecules on Ru, Rh, Ir and NiAl, derived from measurements (three are those of functionals that match molecular beams, one of them RPBE), the mean absolute error was 0.41 eV (46% of the mean size) in rev-vdW-DF2, 0.50 (55%) in r²SCAN+rVV10, 0.35 (39%) in optB88-vdW and 0.16 (18%) in RPBE. On average rev-vdW-DF2 put the 7 from the gas 0.56 eV (77%) too low, the 5 splittings on the surface 0.29 eV (31%) too low and the 3 recombinations 0.28 eV (22%) too high. In rev-vdW-DF2, 29 differences between them of over 0.2 eV (0.87 on average) were 58% off, and 86% had the right sign. So rev-vdW-DF2 missed our pass mark (0.2 eV and 25%, with differences under 50% off and 85% right in sign). RPBE met it. Trends between faces are barely tested. No measured case had a halogen, a precursor or a large ligand, or was on Mo or a silicide.", "A random 162 steps were searched again on PET-MAD alone, about three times as hard and from another seed. In rev-vdW-DF2 its top was over 0.1 eV lower (about 14% of a typical barrier) in 24, and that much higher in 11. Only 10 of the lower ones were converged saddles that lead to the products, and those were at most 0.5 eV lower.", "As a test of the program alone, VASP made r²SCAN+rVV10 single points on the same structures for 1099 steps of smaller fragments without spin. Its barriers differed from our DFT code's by a mean 0.004 eV (0.6% of their mean size), and by at most 0.03."], "outcome": "The top is a saddle that was converged on DFT's forces, with a negative curvature along its mode. DFT relaxations from its two sides gave the structures before and after it. Those could stop at 0.05 eV/Å, so either may be a shelf and no true minimum.", "top_above_the_reactants_eV": {"rev-vdW-DF2": 1.15, "r²SCAN+rVV10": 1.17, "optB88-vdW": 1.27, "RPBE": 1.21, "range": "0.12 eV, 10% of their mean size (0.12 eV without RPBE)"}, "reaction_energy_eV": {"rev-vdW-DF2": -0.08, "r²SCAN+rVV10": -0.12, "optB88-vdW": 0.01, "RPBE": -0.16, "range": "0.17 eV, of values near zero (0.13 eV without RPBE)", "signs": "too near zero to tell"}, "rates": {"about": "By transition-state theory, at kT/h over the highest in free energy of the top and the two sides, with no tunnelling, diffusion or count of equivalent paths. Where two fragments meet, a constant is per site, and is to be multiplied by both coverages. The adsorbate's atoms vibrate harmonically on a rigid slab, with imaginary modes and those under 50 cm⁻¹ raised to that, which understates the entropy of what is loosely bound.", "°C": [200, 300, 400], "forward": {"rev-vdW-DF2_zero_point_change_to_the_top_eV": -0.05, "rev-vdW-DF2_prefactor_over_the_top_at_300_°C_per_s": "2.5e+12", "log10_rate_constant_per_s": {"rev-vdW-DF2": [0.6, 2.7, 4.2], "r²SCAN+rVV10": [0.4, 2.5, 4.0], "optB88-vdW": [-0.7, 1.6, 3.2], "RPBE": [-0.1, 2.1, 3.7], "range": [1.3, 1.1, 1.0], "range_without_RPBE": [1.3, 1.1, 1.0]}}, "backward": {"rev-vdW-DF2_zero_point_change_to_the_top_eV": -0.02, "rev-vdW-DF2_prefactor_over_the_top_at_300_°C_per_s": "2.2e+12", "log10_rate_constant_per_s": {"rev-vdW-DF2": [-0.5, 1.7, 3.3], "r²SCAN+rVV10": [-1.1, 1.2, 2.9], "optB88-vdW": [-0.9, 1.4, 3.1], "RPBE": [-2.0, 0.5, 2.3], "range": [1.5, 1.2, 1.0], "range_without_RPBE": [0.6, 0.5, 0.4]}}}, "in_rev-vdW-DF2": {"apart": {"SiFCH3*": "Si to 1 Mo and 1 Si", "CH3*": "C to 1 Si", "SiF*": "Si to 1 Mo and 4 Si"}, "along_the_path": {"before": {"eV_against_the_top_on_the_structures_mesh": -0.35, "parting_C1–Si5_Å": 1.9, "bonded": "Si to 1 Mo and 3 Si"}, "top": {"eV_against_the_top_on_the_structures_mesh": 0.0, "parting_C1–Si5_Å": 2.12, "bonded": "C to 1 Si; Si to 1 Mo and 4 Si"}, "after": {"eV_against_the_top_on_the_structures_mesh": -1.27, "parting_C1–Si5_Å": 3.54, "bonded": "C to 1 Si; Si to 2 Mo and 5 Si"}}, "at_the_top": {"bonds_to_the_slab_Å": {"C1–Si(s)": [2.26], "Si5–Si(s)": [2.4, 2.49, 2.6, 2.89], "Si5–Mo(s)": [2.63]}, "own_bonds_Å": {"C1–H2": 1.1, "C1–H3": 1.11, "C1–H4": 1.1, "C1–Si5": 2.12, "Si5–F6": 1.63}, "bader_charge_e": -0.29, "bader_charges_e": {"C1": -0.69, "H2": 0.05, "H3": 0.04, "H4": 0.05, "Si5": 1.12, "F6": -0.87}, "work_function_eV": {"clean": 4.58, "with_it": 4.35}, "d_band_centre_of_the_bonded_atoms_when_clean_eV": -0.28, "largest_move_of_a_slab_atom_Å": 0.49, "wavenumbers_cm-1": "175i 95 126 143 156 215 261 321 376 608 708 786 1197 1363 1371 2892 2962 3035", "structure_Å": "C1 0.00 0.00 2.06; H2 -1.01 -0.09 2.49; H3 0.42 -1.03 2.10; H4 0.67 0.60 2.70; Si5 -0.34 1.55 0.66; F6 -0.53 2.60 1.90; Si(s) 0.55 -0.55 -0.06; Si(s) -0.78 2.30 -1.79; Mo(s) 1.62 1.50 -1.09; Si(s) 0.90 3.89 -0.50; Si(s) -2.37 0.60 -0.43"}}, "doubts": ["Some of these results are doubtful; see the notes after them."], "notes_on_the_results": {"doubts": ["SiF* moves distant atoms of the slab by up to 0.43 Å, so its energy may include a change of the face itself."]}, "run_times": ["a search for a fragment's poses with the learned potential PET-MAD (90 atoms): 815 s on 16 vCPUs (AMD EPYC).", "a search for a step's saddles with the learned potential PET-MAD (90 atoms): 1,443 s on 16 vCPUs (AMD EPYC).", "rev-vdW-DF2 search for a saddle and its ends in our DFT code, with the learned potential PET-MAD choosing the steps (90 atoms): 643 s on 16 vCPUs (AMD EPYC).", "rev-vdW-DF2 relaxation of a slab in our DFT code (84 atoms): 23 s on 16 vCPUs (AMD EPYC).", "rev-vdW-DF2 single point on a slab in our DFT code, with a search for lower electronic states, 3 runs (84 to 90 atoms): 16 to 315 s each on 16 vCPUs (AMD EPYC).", "r²SCAN+rVV10 single point on a slab in our DFT code, with a search for lower electronic states, 2 runs (84 to 90 atoms): 92 to 184 s each on 16 vCPUs (AMD EPYC).", "optB88-vdW single point on a slab in our DFT code, with a search for lower electronic states, 2 runs (84 to 90 atoms): 29 to 64 s each on 16 vCPUs (AMD EPYC).", "RPBE single point on a slab in our DFT code, with a search for lower electronic states, 2 runs (84 to 90 atoms): 38 to 41 s each on 16 vCPUs (AMD EPYC).", "searches for saddles and their ends with a learned potential, and not DFT (90 atoms): 13 s on one shared H100.", "rev-vdW-DF2 force constants of an adsorbate by finite differences in our DFT code (90 atoms): 706 s on 16 vCPUs (AMD EPYC)."]}